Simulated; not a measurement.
{"formula": "I", "space_group": "Cmce", "property": "the elastic constants, and the bulk, shear and Young's moduli, in a hybrid", "method": {"name": "small strains in a hybrid, starting from the crystal as relaxed in r²SCAN0", "program": "dft", "run_in": "r²SCAN0", "as_run": ["The DFT code strained the relaxed crystal in r²SCAN0. Its stresses are corrected for a coarse k-mesh by runs of r²SCAN."], "by_quantity": ["bulk modulus: r²SCAN0, Hill's mean"], "in_general": "The crystal is strained slightly along each independent direction, in the hybrid that relaxed it and its own magnetic order. Each cell's atoms are relaxed on a coarse k-mesh, and r²SCAN's change of stress on a fine one corrects for that, except in a magnetic or correlated insulator, or where a strain nearly closes r²SCAN's gap. The moduli are Hill's means at 0 K. The DFT code relaxes the crystal and each strained cell's atoms, and gives the stresses. Our own scripts combine them and fit the constants."}, "notes": ["The DFT code strained the relaxed crystal in r²SCAN0. Its stresses are corrected for a coarse k-mesh by runs of r²SCAN."], "caution": "Some of these results are doubtful; see the notes after them.", "values": {"bulk_modulus_in_GPa": 8, "shear_modulus_in_GPa": 5, "Young's_modulus_in_GPa": 12}, "structure": {"cell": {"a": 7.624, "b": 4.72, "c": 9.949}, "sites": [["I", "8f", 0, 0.147, 0.1167]], "relaxed_in": "r²SCAN0", "starting_structure": "a measured one from the Crystallography Open Database"}, "notes_on_the_results": {"notes": ["Elastic constants in GPa (atoms relaxed under strains of about 1%, x along a and y in the plane of a and b): C₁₁ = 9.8, C₁₂ = 3.2, C₁₃ = −0.2, C₂₂ = 13.1, C₂₃ = 12.9, C₃₃ = 26.1, C₄₄ = 16.0, C₅₅ = 2.1, C₆₆ = 4.2.", "A polycrystal, by Hill's mean: bulk modulus 7.9 GPa, shear modulus 5.1 GPa, Young's modulus 12.5 GPa, Poisson's ratio 0.24. The crystal is so anisotropic that the mean is only a rough guide, since Reuss's and Voigt's bounds put the shear modulus between 3.4 and 6.7 GPa.", "Held at the hybrid's lattice and not its own, and with its atoms relaxed, r²SCAN gives a bulk modulus of 8.1 GPa and a shear modulus of 5.9 GPa."]}, "run_times": {"this_calculation": ["r²SCAN relaxation in a fixed cell for the elastic constants, 7 runs (4 atoms, 96 k-points): from 17 s (4 steps) to 25 s (5 steps) on 4 vCPUs (AMD EPYC), summing to 2.4 min.", "r²SCAN0 relaxation in a fixed cell for the elastic constants, 6 runs (4 atoms, 30 k-points, 4 steps): 2.3 to 4.9 min each on 16 vCPUs (AMD EPYC), summing to 21 min.", "r²SCAN single point for the elastic constants, 12 runs (4 atoms): from 2 s to 5 s (both of those: 30 k-points) on 4 vCPUs (AMD EPYC), summing to 38 s.", "Together these used 5.7 vCPU-hours."]}}